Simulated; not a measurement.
{"formula": "La4P3Se", "space_group": "Cmmm", "property": "orbital make-up of the electronic states", "method": {"name": "r²SCAN+rVV10, with Löwdin's projections of the states", "program": "our DFT code", "known_error": "In our tests on 61 crystals, our DFT code and VASP agreed within 0.05 eV on a centre and 1 point on a share nine times in ten, but another choice of orbitals often changes a share by 10 to 60% of itself, and typically moves a centre by 0.1 eV, or by 0.3 for an early metal's d and 0.7 for a metal's p."}, "notes": ["Our DFT code projects the states on free atoms' orbitals, made orthogonal by Löwdin's method, and our own script averages over energy, so counts and shares are approximate.", "A shell's centre is the mean energy of the middle 80% of its filled states, over all its element's atoms, and its marks are the means around their 10% and 90% points. Its count includes its share of the bonds, so a formally empty shell has one too.", "Energies are from the Fermi level, and states are counted down to −12 eV, or −17 for La 5d, P 3p and Se 4p. A shell may have gaps between its marks, so its centre is a mean and needn't be a level. Weight in a distant band can pull a mark far out, and the centre too.", "Densities of states are of both spins, and are converged to about 5%, except beside narrow peaks and in dips. Those at the Fermi level are averaged over about 0.1 eV, so beside a steep edge they take in its tail.", "The rest of the states lies in shells that aren't named, such as most elements' outer s, or in no orbital, as between the atoms. Most metals' empty p shells aren't projected on, so their neighbours' counts and shares take in part of that weight.", "The d shell of La is wide enough to take in part of the neighbours' states, so its weight in the filled states and at the Fermi level can be too high.", "The f shell of La is empty in the free atom, so its count is mixed in from other states, and its weight in the filled states and at the Fermi level depends much on the projection.", "These states are calculated without spin–orbit coupling, which would split Se 4p."], "values": {"filled_shells": {"La 5d": {"electrons_per_atom": 1.9, "centre_eV": null, "lower_mark_eV": null, "upper_mark_eV": -1.0}, "La 4f": {"electrons_per_atom": 0.2, "centre_eV": -2.21, "lower_mark_eV": -5.1, "upper_mark_eV": -0.8}, "P 3p": {"electrons_per_atom": 3.8, "centre_eV": -2.36, "lower_mark_eV": -3.2, "upper_mark_eV": -1.7}, "Se 4p": {"electrons_per_atom": 4.5, "centre_eV": -3.99, "lower_mark_eV": -4.4, "upper_mark_eV": -2.7}}, "states_at_the_fermi_level_per_eV_per_atom": 0.25, "mean_states_per_eV_per_atom_in_ranges_from_the_fermi_level": {"−1.5 to 0 eV": 0.13, "−0.3 to 0 eV": 0.21, "0 to 0.3 eV": 0.33, "0 to 1.5 eV": 0.56}, "shares_at_the_fermi_level_percent": {"La 5d": 75, "La 4f": 10, "P 3p": 9, "Se 4p": 2, "the rest": 4}, "states_at_the_fermi_level_per_eV_per_atom_of_its_element": {"La 5d": 0.37, "La 4f": 0.05, "P 3p": 0.061, "Se 4p": 0.04}}, "structure": {"cell": {"a": 8.572, "b": 12.107, "c": 4.274}, "sites": [["La", "4g", 0.2591, 0, 0], ["La", "4j", 0, 0.2541, 0.5], ["P", "2c", 0.5, 0, 0.5], ["P", "4e", 0.25, 0.25, 0], ["Se", "2d", 0, 0, 0.5]], "relaxed_in": "r²SCAN+rVV10", "starting_structure": "a calculated one from the Alexandria database"}, "ground_state": {"method": "r²SCAN+rVV10", "program": "our DFT code", "energy_above_hull_meV_per_atom": 0, "magnetic_order": "none"}, "notes_on_the_results": {"notes": ["Part of La 5d lies far down, among the s bands, which pull its lower mark down to −8.4 eV, and can pull its centre too, which comes out at −3.06 eV, so neither is given as a value.", "Within 1.5 eV of the Fermi level the density of states, per eV and atom and averaged over about 0.1 eV, is highest (0.97) at the upper end of that range. Within 1.5 eV of the Fermi level it is lowest (0.011) at −1.00 eV."]}, "run_times": {"this_property": ["Our DFT code, r²SCAN+rVV10 single point with density of states (8 atoms, 200 k-points, 1,500-point k-mesh for the density of states): 24 s on 16 vCPUs (AMD EPYC)."]}}